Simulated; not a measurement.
{"formula": "SrHg2In2", "space_group": "I4/mmm", "property": "electron–phonon coupling and superconductivity", "method": {"name": "Harmonic phonons and their coupling to the electrons by linear response in r²SCAN, without spin–orbit coupling, and then the isotropic Eliashberg equations, with an assumed μ* of 0.13, the conventional value (arXiv:cond-mat/9604124), which we take at the phonons' root mean square energy", "program": "dft", "known_error": "In our tests on 39 superconductors it gave 0.3 to 5.5 times the measured transition temperature, and typically 1.3 times, on 20 its λ was typically 1.5 times the value inferred from experiment, and a few metals that hardly superconduct, or don't, got transitions of up to 12 K."}, "notes": ["The mesh of phonons stands for a supercell 12 Å wide. The electrons' smearing of 0.4 eV, with which the phonons were calculated, can hide a weak charge-density wave. For the sums over the Fermi surface, the phonons and their coupling were interpolated onto a much denser mesh.", "Spin–orbit coupling is left out, which may matter with Hg.", "Our own script gets the gap at 0 K, which is Δ and not 2Δ, from the isotropic transition by Mitrović's fit, the coherence length from that gap, and the penetration depth from λ and the plasma energy, as means over directions for a crystal without defects."], "caution": "Some of these results are doubtful; see the notes after them.", "values": {"electron_phonon_coupling_lambda": 0.61, "lambda_by_the_element_that_moves": {"Sr": 0.08, "Hg": 0.32, "In": 0.2}, "three_lowest_branches_share_of_lambda_percent": 47, "most_strongly_coupled_share_of_the_zone_that_gives_half_of_lambda_percent": 40, "superconducting_temperature_K": 0.96, "superconducting_temperature_at_other_mu_star_K": {"0.10": 1.4, "0.16": 0.61}, "superconducting_temperature_anisotropic_K": 0.98, "superconducting_temperature_by_mcmillans_formula_K": 1.1, "superconducting_temperature_by_allen_and_dynes_formula_K": 1.2, "superconducting_gap_meV": 0.15, "london_penetration_depth_nm": 43, "coherence_length_nm": 870, "sommerfeld_coefficient_with_phonon_enhancement_mJ_per_K2_per_mol_of_formula_units": 7.1, "states_of_both_spins_at_fermi_level_per_eV_per_atom": 0.37, "plasma_energy_eV": 5.8, "root_mean_square_fermi_speed_1e6_m_per_s": 0.98, "coupling_weighted_logarithmic_mean_phonon_energy_meV": 5.8, "coupling_weighted_root_mean_square_phonon_energy_meV": 8.2, "lambda_times_mean_square_phonon_energy_meV2": 41, "phonon_energy_below_which_half_of_lambda_lies_meV": 4.5, "highest_phonon_energy_meV": 18}, "structure": {"cell": {"a": 4.632, "c": 12.716}, "sites": [["Sr", "2a", 0, 0, 0], ["Hg", "4e", 0, 0, 0.3908], ["In", "4d", 0, 0.5, 0.25]], "relaxed_in": "r²SCAN", "starting_structure": "a calculated one from the Materials Project"}, "ground_state": {"method": "r²SCAN", "program": "dft", "energy_above_hull_meV_per_atom": 0, "magnetic_order": "none"}, "notes_on_the_results": {"notes": ["The anisotropic transition temperature is from equations that let the gap vary over the Fermi surface, and follow the density of states away from the Fermi level. At a quarter of that temperature, the middle 90% of the states at the Fermi level have gaps of 0.135 to 0.174 meV, a spread of 26% of their mean. With a transition under 1 K, that spread is unsure, and isn't among the values.", "With an eighth of the points on the mesh for the Fermi surface, λ comes out 1% higher, and the transition within 0.1 K. The full mesh's density of states is within 3% of the converged one. The phonons' own mesh wasn't refined. The phonons were calculated directly at none of the wavevectors that would double the primitive cell, so an instability there could be missed."]}, "run_times": {"this_property": ["r²SCAN single point, 2 runs (5 atoms): 4 s (75 k-points) and 14 s (800 k-points) on 4 vCPUs (AMD EPYC).", "r²SCAN relaxation (5 atoms, 256 k-points, 5 steps): 16 s on 4 vCPUs (AMD EPYC).", "r²SCAN relaxation (5 atoms, 800 k-points, 6 steps): 13 s on 16 vCPUs (AMD EPYC).", "r²SCAN DFPT electron–phonon coupling with its ground state, Boltzmann resistivity and Eliashberg equations (5 atoms, 243 k-points, 9-point q-mesh, 9,000-point fine k- and q-mesh): 21 min on 16 vCPUs (AMD EPYC).", "Together these used 5.7 vCPU-hours."]}}